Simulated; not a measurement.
{"formula": "Sc4Rh7P6", "space_group": "Im-3m", "property": "relaxed structure and formation energy", "method": {"name": "r²SCAN", "program": "dft", "known_error": "On compounds other than oxides and halides in our tests, it missed measured formation enthalpies by 0.06 eV per atom and volumes by 1.6% on average. Its competing phases and elements may have used any of our builds. Put on one zero, their energies agreed within 0.13 meV per atom in nine of ten, but about one magnetic run in fifty ended in another state."}, "notes": ["A learned potential took the relaxation's first steps, and DFT finished it. No distortion of lower symmetry was looked for, except any that an order of spins or orbitals brings, so the crystal may be unstable against one.", "The hull is built from a list of measured and predicted phases of these elements, in the same method. Most of those were relaxed by a learned potential and then loosely by DFT, which in a few left the potential's cell as it was.", "In our tests the cohesive energies of 22 transition metals missed by 0.4 eV per atom on average, and a compound carries its elements' errors in proportion.", "The states at the Fermi level are averaged over about 0.1 eV.", "A label such as Rh1 counts that element's sites, in the structure's order.", "The formation energy is relative to hcp Sc (ferromagnetic in r²SCAN, unlike the real metal; the moments lower that metal by about 40 meV per Sc atom), fcc Rh and black P (measured enthalpies usually start from red P or else from white P, which lies higher).", "Our list of phases has no other structure of this formula, so none was compared."], "values": {"formation_energy_eV_per_atom": -1.189, "energy_above_hull_meV_per_atom": 47, "cohesive_energy_eV_per_atom": 5.57, "band_gap_eV": 0.0, "states_at_fermi_level_per_eV_per_atom": 0.4, "unenhanced_sommerfeld_coefficient_mJ_per_K2_per_mol_of_atoms": 0.95, "density_g_per_cm3": 7.24, "volume_Å3_per_atom": 14.65, "magnetic_order": "none", "dimensions_of_bonding": 3, "is_polar": false, "nearest_neighbours_Å": {"Rh–P": 2.45, "Sc–Rh": 2.8}, "neighbours": {"Sc": "6 Rh at 2.80 Å and 6 P at 2.86 Å [ScP₆ octahedron, angles 78 to 102°]", "Rh1": "6 P at 2.53 Å [RhP₆ octahedron]", "Rh2": "4 P at 2.45 Å, 4 Sc at 2.80 Å and 4 Rh at 2.80 Å", "P": "5 Rh (4 at 2.45 and 1 at 2.53 Å) and 4 Sc at 2.86 Å"}, "shortest_distances_of_other_pairs_Å": {"Sc–Sc": 3.96}, "lowest_mixture_of_other_formulas": [{"formula": "ScRhP", "space_group": "Pnma", "share_of_atoms": 0.529, "formation_energy_eV_per_atom": -1.396, "structure_is_by_analogy": true}, {"formula": "Rh2P", "space_group": "Fm-3m", "share_of_atoms": 0.353, "formation_energy_eV_per_atom": -0.844, "structure_is_from": "the Materials Project"}, {"formula": "ScP", "space_group": "Fm-3m", "share_of_atoms": 0.118, "formation_energy_eV_per_atom": -1.693, "structure_is_from": "the Materials Project"}], "energy_above_that_mixture_meV_per_atom": 47}, "structure": {"cell": {"a": 7.928}, "sites": [["Sc", "8c", 0.25, 0.25, 0.25], ["Rh", "2a", 0, 0, 0], ["Rh", "12d", 0.25, 0, 0.5], ["P", "12e", 0.3193, 0, 0]], "relaxed_in": "r²SCAN", "before_relaxation": {"source": "a calculated one from the Alexandria database", "space_group": "Im-3m", "cell": {"a": 7.973}, "sites": [["Sc", "8c", 0.25, 0.25, 0.25], ["Rh", "2a", 0, 0, 0], ["Rh", "12d", 0.25, 0, 0.5], ["P", "12e", 0.3182, 0, 0]]}}, "notes_on_the_results": {"notes": ["Through its 6 P, Sc shares faces with 2 Rh, edges with 6 Sc and 6 Rh, and corners with 6 Sc (Sc–P–Sc 158°) and 12 Rh. Through its 6 P, Rh1 shares faces with 8 Sc, and corners with 24 Rh (Rh–P–Rh 126°). Through its 4 P, Rh2 shares edges with 4 Sc and 6 Rh, and corners with 8 Sc and 4 Rh (Rh–P–Rh 126°).", "No lower state came from starting with parallel or opposed spins."]}, "run_times": {"relaxation_and_ground_state": ["The learned potential PET-MAD, first guess at the structure, which DFT may not use (17 atoms): 12 s on 4 vCPUs (Intel Xeon).", "r²SCAN single point, 10 runs (17 atoms): from 7 s (5×5×5 k-mesh, light settings) to 27 s (5×5×5 k-mesh, spin-polarised, light settings) on 4 vCPUs, summing to 2.3 min.", "r²SCAN single point, 2 runs (spin-polarised, light settings): 8 s (17 atoms, 5×5×5 k-mesh) and 12 s (34 atoms, 108 k-points) on 16 vCPUs (AMD EPYC).", "r²SCAN relaxation (17 atoms, 6×6×6 k-mesh, 4 steps): 8 s on 16 vCPUs (AMD EPYC).", "r²SCAN single point with band energies (17 atoms, 6×6×6 k-mesh, bands at 50 k-points): 6 s on 16 vCPUs (AMD EPYC).", "Together these used 19 vCPU-minutes."]}}